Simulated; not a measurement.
{"formula": "MnSb4Se7", "space_group": "C2/m", "property": "band gap", "method": {"name": "HSE06, without phonons or spin–orbit coupling, but for the values that name the coupling", "program": "dft", "known_error": "In our tests on eight chalcogenides of divalent manganese, HSE06 missed the measured gap by 0.3 eV on average, and was about 1 eV too narrow in the one oxide."}, "notes": ["Whether the gap is direct is judged in the zone of the magnetic cell, which is twice as large as the crystal's primitive cell and folds its bands.", "HSE06 can hold up moments and open a false gap in a compound that is really a metal, as many with one d electron or a mixed valence are.", "That is with the moments along c, and is only an estimate, since a magnet's band edges may be other states in the two methods.", "The remaining notes are on the crystal's structure and ground state.", "A non-collinear magnetic order, of which none was calculated, may be lower.", "r²SCAN+rVV10 can choose the wrong magnetic order, or give one to a crystal that really has none."], "caution": "The crystal's structure or ground state is in some doubt; see the notes after the results.", "structure": {"cell": {"a": 13.26, "b": 4.017, "c": 12.392, "beta": 105.37}, "sites": [["Mn", "2a", 0, 0, 0], ["Sb", "4i", 0.1244, 0, 0.4365], ["Sb", "4i", 0.3277, 0, 0.1554], ["Se", "2d", 0, 0.5, 0.5], ["Se", "4i", 0.0261, 0, 0.8007], ["Se", "4i", 0.2599, 0, 0.6414], ["Se", "4i", 0.3504, 0, 0.9508]], "relaxed_in": "r²SCAN+rVV10", "starting_structure": "a calculated one, made by putting other elements into a structure from the Materials Project or the Crystallography Open Database and relaxing it with the learned potential PET-OMat"}, "values": {"band_gap_eV": 0.74, "gap_type": "direct", "least_direct_gap_eV": 0.74, "band_gap_with_spin_orbit_eV": 0.61}, "ground_state": {"method": "r²SCAN+rVV10", "program": "dft", "energy_above_hull_meV_per_atom": 14, "band_gap_eV": 0.55, "band_gap_with_spin_orbit_eV": 0.42, "magnetic_order": "antiferromagnetic"}, "notes_on_the_results": {"notes": ["The gap with spin–orbit coupling is HSE06's, less the 0.13 eV that the coupling takes from the gap in r²SCAN+rVV10 on this structure.", "The remaining notes are on the crystal's structure and ground state.", "The ground state's band edges weren't searched for again with spin–orbit coupling, so its gap with that may be too wide."]}, "run_times": {"this_property": ["HSE06 single point with band energies (24 atoms, 15 k-points, bands at 8 k-points, spin-polarised): 2.2 min on 32 vCPUs (AMD EPYC).", "PBEsol+U single point (24 atoms, 10 k-points, spin-polarised): 36 s on 4 vCPUs (Intel Xeon Platinum 8488C).", "HSE06 single point (24 atoms, 15 k-points, spin-polarised): 10 min on 16 vCPUs (AMD EPYC).", "Together these used 4.0 vCPU-hours."]}}